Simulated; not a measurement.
{"formula": "Zn2VN3", "space_group": "Cmc2_1", "property": "point defect", "of": {"defect": "Zn vacancy"}, "method": {"name": "HSE06 supercell at one k-point, with the atoms held where r²SCAN left them after a search in PBEsol, and corrected for its size", "program": "VASP 6.6.1, with our DFT code for the band gap and the permittivities, and pydefect 0.10.1 for the correction"}, "notes": ["Charges from +4 to −2 were calculated, in a supercell of 72 atoms whose images lie 9.5 Å apart. There, at one mean-value k-point, away from Γ, VASP relaxed 51 defect structures with PBEsol, and then, with r²SCAN, the best at each charge that the defect held. A relaxation stops, often at its first step in the second functional, once it is predicted to gain under 4 meV more in the first or 8 meV in the second, and that gain is counted. One that runs out of steps may have up to 50 meV left. The size correction (after Kumagai and Oba) uses a static permittivity of 14.6 to 17.3 by axis.", "At a charge of 0 or above, the vacancy's holes can bond the anions around it in many ways. So further starting structures brought those anions together, or moved one towards the empty site. The most promising new structures, if any, were also relaxed in r²SCAN, and count where it finds them clearly lower. A still lower one isn't ruled out.", "Only the nearest neighbours are listed, so longer bonds may be left out.", "The remaining notes are on the crystal's structure and ground state.", "The gap in r²SCAN is typically 20 to 30% too narrow, by our tests."], "caution": "Some of these results are doubtful; see the notes after them.", "values": {"host_band_gap_eV": 2.35, "stable_charges": [4, 3, -2], "further_charges_may_be_stable": true, "transition_levels": [{"charges": "+4/+3", "above_valence_band_eV": 0.72, "below_conduction_band_eV": 1.62}, {"charges": "+3/-2", "above_valence_band_eV": 0.79, "below_conduction_band_eV": 1.55}]}, "structure": {"cell": {"a": 9.475, "b": 5.555, "c": 5.225}, "sites": [["Zn", "8b", 0.1665, 0.1642, 0], ["V", "4a", 0, 0.337, 0.4885], ["N", "4a", 0, 0.3548, 0.8453], ["N", "8b", 0.1524, 0.1803, 0.3869]], "relaxed_in": "r²SCAN", "starting_structure": "a calculated one from the Materials Project"}, "ground_state": {"method": "r²SCAN", "program": "our DFT code", "energy_above_hull_meV_per_atom": 0, "magnetic_order": "none"}, "notes_on_the_results": {"notes": ["VASP then ran HSE06 on eight of the defect's structures and on the perfect cell, with the atoms held. Those are the states that were stable in r²SCAN or might become so, and the hybrid hasn't tested any other charge. The valence-band top is the perfect cell's highest level, moved by r²SCAN's step from its k-point to the true top, and the gap of 2.3 eV is HSE06's by our DFT code.", "As the Fermi level rises through the gap, the defect's charge goes from +4 to +3, then −2. (+4/+3) lies 0.72 eV above the valence-band top and 1.62 eV below the conduction-band bottom. (+3/−2) lies 0.79 eV above the valence-band top and 1.55 eV below the conduction-band bottom. It takes more than one electron at once (negative U), and there the charge +2 lies 0.19 eV higher, +1 lies 0.36 eV higher, 0 lies 0.66 eV higher and −1 lies 0.06 eV higher.", "Counting from the valence-band top, the study from r²SCAN's energies, in the same gap, has (+4/+3) at 0.70 eV; (+3/−2) at 0.76 eV.", "At a charge of −2, its 4 nearest N (at first 2.01 to 2.06 Å away) move about 0.15 Å outwards. At a charge of +3, with one unpaired electron and 58% of the atoms' spin on one N and one V, one N atom nearby moves 2.0 Å, into the empty site, and then has 2 N at 1.38 Å. At a charge of +4, one N atom nearby moves 2.0 Å, into the empty site, and then has 2 N at 1.32 to 1.35 Å.", "At a charge of +4, HSE06 leaves a force of 1.9 eV/Å, net of any in the perfect cell, on an atom, so that state might gain up to some tenths of an eV by relaxing.", "The study in r²SCAN has these doubts, which the hybrid hasn't tested. With the Fermi level at the valence-band top, V on Zn's site and a distant vacancy of V together cost 3.5 eV less, so there this vacancy may turn into such a pair."], "on_the_method": {"known_error": "This sort of defect wasn't checked systematically, but donors' levels deeper than 0.1 eV were 0.3 eV from measured ones on average, and anion vacancies' 0.5 eV."}}, "run_times": {"this_property": ["Our DFT code, r²SCAN single point (12 atoms, 72 k-points): 14 s on 4 vCPUs (Intel Xeon).", "Our DFT code, HSE06 single point with band energies (12 atoms, 5×5×5 k-mesh, bands at 5 k-points): 86 s on 16 vCPUs (AMD EPYC).", "Our DFT code, r²SCAN single point with band energies (12 atoms, 126 k-points, bands at 4 k-points): 11 s on 4 vCPUs (Intel Xeon 6975P-C).", "Our DFT code, r²SCAN DFPT Γ-point phonons, permittivity and Born charges with their ground state (12 atoms, 5×5×5 k-mesh, further k-points of its own for the field's response): 2.1 min on 4 vCPUs (Intel Xeon 6975P-C).", "pydefect, finite-size charge corrections, 62 runs: 2 to 4 s each on 4 vCPUs, summing to 2.6 min.", "Its runs, timed or not, include those on the perfect crystal, and the semilocal search for the defect's structures."]}}